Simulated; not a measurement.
{"formula": "CdIrF6", "space_group": "R-3", "property": "band gap and magnetic moments under pressure", "method": {"name": "r²SCAN, from cells of slightly less and more volume with the shape and atoms relaxed, at 0 K", "program": "The DFT code (and the DFT code for the ground state's spin–orbit coupling)", "known_error": "In our tests of r²SCAN on nine mostly stiff crystals without moments, the gap's dE/d ln V was on average 1.0 eV from the measured one and its dE/dP 7 meV per GPa, though a soft crystal's error per GPa can be many times that, and those tests say nothing of a magnet's slopes."}, "notes": ["The slopes leave out spin–orbit coupling, which can change them.", "The remaining notes are on the crystal's structure and ground state.", "The magnetic orders were compared without spin–orbit coupling, which is strong on Ir, and can change which is lowest.", "r²SCAN can choose the wrong magnetic order, or give one to a crystal that really has none."], "caution": "Some of these results are doubtful; see the notes after them.", "structure": {"cell": {"a": 5.143, "c": 14.626}, "sites": [["Cd", "3a", 0, 0, 0], ["Ir", "3b", 0, 0, 0.5], ["F", "18f", -0.0081, 0.3008, 0.5784]], "relaxed_in": "r²SCAN", "starting_structure": "a calculated one, made by putting other elements into a structure from the Materials Project or the Crystallography Open Database and relaxing it with the learned potential PET-OMat"}, "values": {"gap_slope_with_pressure_meV_per_GPa": -22.9, "gap_slope_with_log_volume_eV": 0.63, "least_direct_gap_slope_with_log_volume_eV": 0.63, "log_moment_slope_with_log_volume": 0.03, "hydrostatic_bulk_modulus_GPa": 27.5}, "ground_state": {"method": "r²SCAN", "program": "The DFT code, and the DFT code for spin–orbit coupling, in r²SCAN's locally collinear form", "energy_above_hull_meV_per_atom": 0, "band_gap_eV": 0.47, "band_gap_with_spin_orbit_eV": 0.68, "magnetic_order": "ferromagnetic", "kind_of_order_is_decided_in_this_method": false}, "notes_on_the_results": {"notes": ["With 2% less and more volume (steps of 0.02 in ln V), and the shape and atoms relaxed, in the same magnetic order, the pressure changes by +0.61 and −0.49 GPa, which is a bulk modulus of 27.5 GPa. Each 1% of volume changes a by 0.51% and c by −0.02%.", "The r²SCAN gap changes by −12 meV when squeezed and by +13 meV when stretched, so dE/d ln V is 0.63 eV and dE/dP is −22.9 meV per GPa.", "The gap stays direct, so the least direct gap has nearly the same slope.", "The integral of the spin density's size, which is 0.14 μB per atom, changes by −0.07% when squeezed and by +0.06% when stretched, so d ln m/d ln V is 0.03. The net moment doesn't change.", "A slope of under 1 eV in the volume is within the method's error, so even its sign is unsure.", "The remaining notes are on the crystal's structure and ground state.", "The magnetic order is undecided, since the lowest states are too close to rank with confidence.", "The gap depends on the order: in r²SCAN and on the same k-points, another state, with opposed spins and no net moment, has a gap that is 0.09 eV wider.", "Without a U, the gap in r²SCAN of a compound with moments on an open d shell can be several times too narrow.", "Spin–orbit coupling takes the ground state's largest spin moment from 0.52 to 0.06 μB.", "The two runs' gaps are 0.71 eV with the coupling and 0.50 eV without it, and the gap that is given adds that change to the ground state's own.", "With spin–orbit coupling, Ir's spin density can point many ways within each atom, and r²SCAN has no unique form for that. The run with it takes the locally collinear form, which follows the spin's direction at each point. The gap and Ir's spin can depend strongly on that choice, and on the code. The projected form, which is the DFT code's default and takes only the spin along one axis, tends to give narrower gaps, and the multicollinear form wider ones. None is known to be the most accurate."]}, "run_times": {"this_property": ["r²SCAN relaxation in a fixed cell, 5 runs (8 atoms, 7×7×7 k-mesh, spin-polarised): from 5 s (3 steps) to 15 s (5 steps) on 16 vCPUs, summing to 46 s.", "r²SCAN single point with band energies, 3 runs (8 atoms, 7×7×7 k-mesh, bands at 51 k-points, spin-polarised): 6 to 7 s each on 16 vCPUs (Intel Xeon), summing to 20 s.", "Together these used 18 vCPU-minutes."]}}